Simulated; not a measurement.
{"formula": "LiSrAlF6", "space_group": "P-31c", "property": "the elastic constants, and the bulk, shear and Young's moduli, in HSE06", "method": {"name": "small strains in HSE06, starting from the crystal as relaxed in HSE06", "program": "dft", "run_in": "HSE06", "as_run": ["The DFT code strained the relaxed crystal in HSE06. Its stresses are corrected for a coarse k-mesh by runs of r²SCAN."], "in_general": "The crystal is relaxed in HSE06, with D3 dispersion if its ground state is in HSE06+D3 or has layers, chains or molecules, and strained slightly along each independent direction, in its magnetic order. Each cell's atoms are relaxed on a coarse k-mesh, and r²SCAN's change of stress on a fine one corrects for that, except in magnetic, correlated or nearly gapless insulators. The moduli are Hill's means at 0 K. The DFT code relaxes the crystal and each strained cell's atoms, and gives the stresses. Our own scripts combine them and fit the constants."}, "notes": ["The DFT code strained the relaxed crystal in HSE06. Its stresses are corrected for a coarse k-mesh by runs of r²SCAN."], "structure": {"cell": {"a": 5.095, "c": 10.29}, "sites": [["Li", "2c", "1/3", "2/3", 0.25], ["Sr", "2b", 0, 0, 0], ["Al", "2d", "2/3", "1/3", 0.25], ["F", "12i", 0.0316, 0.3867, 0.6493]], "relaxed_in": "HSE06", "starting_structure": "a calculated one from the Materials Project"}, "values": {"bulk_modulus_in_HSE06_in_GPa": 63, "shear_modulus_in_HSE06_in_GPa": 32, "Young's_modulus_in_HSE06_in_GPa": 81}, "notes_on_the_results": {"notes": ["Elastic constants in GPa (atoms relaxed under strains of about 1%, x along a and y in the plane of a and b): C₁₁ = 102, C₁₂ = 37.9, C₁₃ = 45.4, C₃₃ = 103, C₄₄ = 43.1, C₁₅ = 18.6.", "A polycrystal, by Hill's mean: bulk modulus 62.8 GPa, shear modulus 31.6 GPa, Young's modulus 81.2 GPa, Poisson's ratio 0.28.", "Held at HSE06's lattice and not its own, and with its atoms relaxed, r²SCAN gives a bulk modulus of 61.7 GPa and a shear modulus of 31.2 GPa."]}, "run_times": {"this_calculation": ["r²SCAN relaxation in a fixed cell for the elastic constants, 5 runs (18 atoms, 108 k-points): from 9 s (4 steps) to 34 s (5 steps) on 16 vCPUs (Intel Xeon), summing to 83 s.", "HSE06 relaxation in a fixed cell for the elastic constants, 4 runs (18 atoms, 18 k-points): from 10 s (2 steps) to 13 s (3 steps) on 16 vCPUs, summing to 46 s.", "r²SCAN single point for the elastic constants, 8 runs (18 atoms): from 8 s (18 k-points) to 28 s (108 k-points) on 4 vCPUs (Intel Xeon), summing to 2.2 min.", "Together these used 43 vCPU-minutes."]}}